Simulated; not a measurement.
{"material": "LaZn on Si(001)", "family": "metallic compounds on silicon and germanium", "design": {"semiconductor": "Si", "face": "(001)", "contact": "LaZn"}, "name": "LaZn on Si(001)", "semiconductor": "Si", "semiconductor_face": "(001)", "contact": "LaZn", "contact_structure": "relaxed from COD 9008827", "contact_space_group": "Pm-3m", "spin": "none, so any magnetic order is left out", "terminating_element": null, "segregated_element": null, "method": "Periodic cells of alternating semiconductor and contact, each with two interfaces and its own orientation of the contact, which takes the strain. The learned potential PET-MAD chose each cell's endings and arrangement. Our DFT code then relaxed all but the semiconductor's middle in r²SCAN (PAW, 480 eV). A barrier joins r²SCAN's Fermi level to the bulk's HSE06 band edges through the electrostatic potential in that middle, with spin–orbit coupling in the valence edge. It and the interface energy are means of the cell's two interfaces. The interface energy is against the bulk semiconductor and the strained contact, whose strain energy is the learned potential's, at the chemical potentials given, which are in the middle of any range that is left free, and against the pure element for any added atoms. That with no reservoir has each cell at the potentials that favour it least, of those that the two crystals allow. A relaxation has settled once its forces are under 0.12 eV/Å and the next step promises under 0.03 eV, or once they are under 0.35 eV/Å and two steps have gained under 0.03 eV.", "check_against_measurements": {"summary": "This method failed its comparison with measurements on such contacts. Against published barriers of 12 compound contacts on Si and Ge, half of them sputtered nitrides and most with one reading, it was 0.30 eV off (root mean square). The difference between two contacts was 0.36 eV off, which is worse than the 0.26 eV of predicting none, and had the right sign in only 7 of 18 pairs that differ by 0.2 eV or more. Three of the nitrides, including the worst miss, had an amorphous layer at the interface, which the calculation lacks, but it fails without them too. SiGe and interface energies are unchecked. So these values are this method's, and aren't known to be a real contact's.", "properties": {}}, "notes": ["every interface is clean and at 0 K; the search lets the outer 3 to 4 Å of each crystal mix, which for a reactive metal can take up most or all of the contact, as that may be only 11 Å thick", "the search is short and can miss the lowest arrangement, and the barriers have no image lowering or band bending", "the k-mesh is shifted to leave out the zone's centre, so states at a band's very edge aren't sampled; a negative barrier means that the Fermi level lies in the band, and its size is rough", "VASP supplied the band edges' small steps from the k-mesh to the true extrema, and the spin–orbit shift"], "caution": "Some of these results are doubtful; see the notes after them.", "electron_barrier_eV": 0.15, "hole_barrier_eV": 0.97, "hse06_band_gap_eV": 1.12, "interface_energy_J_per_m2": -0.52, "interface_energy_with_no_reservoir_J_per_m2": -0.4, "values_are": "means over the cells", "cells_without_a_result": 0, "barrier_standard_error_eV": 0.08, "barrier_standard_error_is": "from the 0.14 eV by which such a contact's cells usually scatter", "chemical_potentials_against_the_elements_eV": {"Si": 0.0, "La": -0.34, "Zn": -0.34}, "cells": [{"contact_face": "(111)", "contact_strains_percent": [2.5, -1.4], "area_angstrom2": 74.0, "formula": "La23Si84Zn18", "electron_barrier_eV": 0.16, "hole_barrier_eV": 0.96, "interface_energy_J_per_m2": -0.61, "k_mesh": [6, 2, 1], "largest_force_eV_per_angstrom": 0.046, "relaxation_settled": true, "thickest_mixed_layer_angstrom": 3.9, "contact_atoms": 41, "contact_atoms_over_3.6_angstrom_from_the_semiconductors": 15, "structure_from_the_learned_potential": {"lattice_angstrom": [[3.846, 3.846, 0.0], [-11.539, 7.693, 0.0], [2.906, -0.955, 36.82]], "species": ["Zn", "Zn", "Zn", "La", "La", "La", "Zn", "Zn", "Zn", "Si", "Si", "Si", "La", "Si", "Si", "La", "La", "La", "Si", "Si", "Si", "Si", "Si", "Si", "Si", "Si", "Si", "Si", "Si", "Si", "Si", "Si", "Si", "Si", "Si", "Si", "Si", "Si", "Si", "Si", "Si", "Si", "Si", "Si", "Si", "Si", "Si", "Si", "Si", "Si", "Si", "Si", "Si", "Si", "Si", "Si", "Si", "Si", "Si", "Si", "Si", "Si", "Si", "Si", "Si", "Si", "Si", "Si", "Si", "Si", "Si", "Si", "Si", "Si", "Si", "Si", "Si", "Si", "Si", "Si", "Si", "Si", "Si", "Si", "Si", "Si", "Si", "Si", "La", "Si", "Si", "La", "La", "La", "Si", "Si", "Si", "Si", "Zn", "Si", "La", "Si", "Si", "Zn", "La", "La", "Zn", "Zn", "Zn", "Zn", "La", "La", "La", "Zn", "Zn", "Zn", "La", "La", "La", "Zn", "Zn", "Zn", "La", "La", "La"], "cartesian_positions_angstrom": [[-3.783, 5.946, -15.073], [1.864, 5.534, -14.861], [-8.566, 7.388, -14.529], [-6.689, 4.839, -13.668], [-1.084, 4.564, -13.708], [-8.313, 10.606, -13.697], [0.455, 1.856, -12.986], [-6.11, 8.139, -12.702], [-4.171, 6.076, -12.589], [-2.107, 1.904, -12.406], [-2.069, 6.061, -11.346], [-6.197, 6.112, -11.048], [-9.141, 7.418, -11.146], [-0.529, 0.914, -10.847], [-8.105, 10.142, -10.741], [-3.732, 3.818, -10.37], [0.422, 3.717, -10.372], [-4.06, 7.842, -9.832], [-1.802, 5.773, -8.954], [-1.767, 1.859, -8.929], [-5.837, 5.799, -8.75], [-6.511, 9.608, -8.807], [-8.932, 9.618, -8.59], [-1.87, 3.829, -7.576], [-1.896, 7.639, -7.506], [-9.63, 7.642, -7.533], [1.981, 3.895, -7.436], [-5.884, 7.713, -7.41], [3.884, 3.885, -6.094], [-3.865, 7.7, -6.15], [-7.769, 7.654, -6.08], [0.012, 3.848, -6.137], [-3.805, 3.841, -6.15], [0.0, 1.923, -4.76], [-7.693, 5.77, -4.76], [-7.693, 9.616, -4.76], [0.0, 5.77, -4.76], [-3.846, 5.77, -4.76], [-5.77, 9.616, -3.4], [-1.923, 5.77, -3.4], [-5.77, 5.77, -3.4], [1.923, 1.923, -3.4], [-1.923, 1.923, -3.4], [-9.616, 7.693, -2.04], [-1.923, 7.693, -2.04], [-5.77, 7.693, -2.04], [1.923, 3.846, -2.04], [-1.923, 3.846, -2.04], [-3.846, 7.693, -0.68], [0.0, 3.846, -0.68], [-3.846, 3.846, -0.68], [-7.693, 7.693, -0.68], [3.846, 3.846, -0.68], [-7.693, 5.77, 0.68], [0.0, 5.77, 0.68], [-3.846, 5.77, 0.68], [-7.693, 9.616, 0.68], [0.0, 1.923, 0.68], [-1.923, 5.77, 2.04], [1.923, 1.923, 2.04], [-1.923, 1.923, 2.04], [-5.77, 5.77, 2.04], [-5.77, 9.616, 2.04], [-1.923, 7.693, 3.4], [1.923, 3.846, 3.4], [-1.923, 3.846, 3.4], [-5.77, 7.693, 3.4], [-9.616, 7.693, 3.4], [0.0, 3.846, 4.76], [-7.693, 7.693, 4.76], [3.846, 3.846, 4.76], [-3.846, 3.846, 4.76], [-3.846, 7.693, 4.76], [0.03, 5.775, 6.149], [-7.69, 9.62, 6.126], [-0.008, 1.934, 6.078], [-3.846, 5.758, 6.161], [-7.721, 5.759, 6.083], [1.883, 1.971, 7.427], [-5.752, 9.608, 7.483], [-5.845, 5.771, 7.472], [-1.863, 1.967, 7.504], [-1.888, 5.694, 7.532], [-9.638, 7.763, 8.793], [2.046, 3.858, 8.794], [-2.088, 7.676, 8.82], [-5.93, 7.686, 8.87], [-1.643, 3.801, 8.989], [-3.956, 5.704, 10.056], [-7.638, 10.975, 10.182], [-7.739, 8.592, 10.141], [0.167, 5.828, 10.266], [-8.156, 5.62, 10.568], [0.882, 2.304, 11.039], [-2.065, 7.616, 11.19], [-1.924, 3.915, 11.659], [-8.111, 8.1, 12.444], [-5.715, 5.776, 12.687], [-4.026, 3.854, 12.977], [-0.25, 4.538, 13.089], [-7.142, 10.848, 13.345], [1.233, 2.726, 14.053], [-5.908, 8.085, 13.637], [-8.001, 5.912, 13.673], [-2.921, 6.65, 13.91], [-1.771, 2.062, 14.164], [-8.114, 8.098, 15.153], [-6.107, 6.105, 15.434], [-0.61, 4.684, 15.671], [-6.827, 12.209, 16.032], [-5.358, 9.21, 16.542], [-3.734, 4.035, 16.647], [2.008, 3.202, 16.95], [-8.194, 8.166, 17.718], [-2.948, 7.235, 17.36], [-1.038, 2.406, 17.359], [-5.692, 6.187, 18.625], [-0.754, 5.394, 18.717], [-7.232, 11.554, 19.118], [-4.828, 9.554, 19.629], [-3.57, 4.454, 20.036], [1.365, 2.942, 20.11], [-2.963, 7.458, 20.993], [-1.596, 2.181, 20.426], [-7.626, 8.512, 20.686]]}, "structure_relaxed_in_r2scan": {"lattice_angstrom": [[3.846, 3.846, 0.0], [-11.539, 7.693, 0.0], [2.911, -0.947, 36.859]], "species": ["Zn", "Zn", "Zn", "La", "La", "La", "Zn", "Zn", "Zn", "Si", "Si", "Si", "La", "Si", "Si", "La", "La", "La", "Si", "Si", "Si", "Si", "Si", "Si", "Si", "Si", "Si", "Si", "Si", "Si", "Si", "Si", "Si", "Si", "Si", "Si", "Si", "Si", "Si", "Si", "Si", "Si", "Si", "Si", "Si", "Si", "Si", "Si", "Si", "Si", "Si", "Si", "Si", "Si", "Si", "Si", "Si", "Si", "Si", "Si", "Si", "Si", "Si", "Si", "Si", "Si", "Si", "Si", "Si", "Si", "Si", "Si", "Si", "Si", "Si", "Si", "Si", "Si", "Si", "Si", "Si", "Si", "Si", "Si", "Si", "Si", "Si", "Si", "La", "Si", "Si", "La", "La", "La", "Si", "Si", "Si", "Si", "Zn", "Si", "La", "Si", "Si", "Zn", "La", "La", "Zn", "Zn", "Zn", "Zn", "La", "La", "La", "Zn", "Zn", "Zn", "La", "La", "La", "Zn", "Zn", "Zn", "La", "La", "La"], "cartesian_positions_angstrom": [[-3.835, 5.97, -15.088], [1.726, 5.354, -14.966], [-8.849, 7.38, -14.63], [-6.84, 4.953, -13.731], [-1.172, 4.488, -13.702], [-8.23, 10.493, -13.748], [0.545, 1.812, -12.893], [-6.114, 8.101, -12.698], [-4.206, 6.039, -12.63], [-2.108, 1.827, -12.52], [-2.133, 6.08, -11.393], [-6.205, 6.09, -11.099], [-9.151, 7.385, -11.182], [-0.58, 0.892, -10.873], [-8.158, 10.133, -10.772], [-3.735, 3.743, -10.441], [0.38, 3.735, -10.35], [-4.077, 7.82, -9.838], [-1.836, 5.752, -8.988], [-1.789, 1.853, -8.911], [-5.867, 5.779, -8.785], [-6.509, 9.616, -8.794], [-8.93, 9.603, -8.59], [-1.889, 3.832, -7.578], [-1.909, 7.62, -7.516], [-9.644, 7.63, -7.501], [1.99, 3.885, -7.429], [-5.896, 7.688, -7.418], [3.879, 3.883, -6.081], [-3.872, 7.7, -6.15], [-7.774, 7.658, -6.078], [0.004, 3.85, -6.145], [-3.821, 3.833, -6.154], [0.0, 1.923, -4.76], [-7.693, 5.77, -4.76], [-7.693, 9.616, -4.76], [0.0, 5.77, -4.76], [-3.846, 5.77, -4.76], [-5.77, 9.616, -3.4], [-1.923, 5.77, -3.4], [-5.77, 5.77, -3.4], [1.923, 1.923, -3.4], [-1.923, 1.923, -3.4], [-9.616, 7.693, -2.04], [-1.923, 7.693, -2.04], [-5.77, 7.693, -2.04], [1.923, 3.846, -2.04], [-1.923, 3.846, -2.04], [-3.846, 7.693, -0.68], [0.0, 3.846, -0.68], [-3.846, 3.846, -0.68], [-7.693, 7.693, -0.68], [3.846, 3.846, -0.68], [-7.693, 5.77, 0.68], [0.0, 5.77, 0.68], [-3.846, 5.77, 0.68], [-7.693, 9.616, 0.68], [0.0, 1.923, 0.68], [-1.923, 5.77, 2.04], [1.923, 1.923, 2.04], [-1.923, 1.923, 2.04], [-5.77, 5.77, 2.04], [-5.77, 9.616, 2.04], [-1.923, 7.693, 3.4], [1.923, 3.846, 3.4], [-1.923, 3.846, 3.4], [-5.77, 7.693, 3.4], [-9.616, 7.693, 3.4], [0.0, 3.846, 4.76], [-7.693, 7.693, 4.76], [3.846, 3.846, 4.76], [-3.846, 3.846, 4.76], [-3.846, 7.693, 4.76], [0.018, 5.774, 6.153], [-7.698, 9.622, 6.116], [-0.024, 1.928, 6.072], [-3.844, 5.763, 6.16], [-7.708, 5.76, 6.101], [1.873, 1.962, 7.402], [-5.765, 9.621, 7.472], [-5.827, 5.774, 7.496], [-1.867, 1.967, 7.506], [-1.891, 5.692, 7.54], [-9.668, 7.77, 8.794], [1.973, 3.835, 8.779], [-2.027, 7.681, 8.865], [-5.9, 7.711, 8.868], [-1.625, 3.801, 8.99], [-3.908, 5.736, 10.1], [-7.677, 10.971, 10.173], [-7.771, 8.591, 10.131], [0.165, 5.843, 10.274], [-8.056, 5.645, 10.525], [0.819, 2.309, 11.031], [-2.037, 7.648, 11.272], [-1.889, 3.908, 11.73], [-8.184, 8.098, 12.436], [-5.673, 5.717, 12.818], [-3.989, 3.847, 12.954], [-0.25, 4.58, 13.188], [-7.14, 10.827, 13.324], [1.259, 2.747, 13.985], [-5.946, 8.073, 13.625], [-8.011, 5.917, 13.671], [-2.91, 6.695, 13.972], [-1.737, 2.097, 14.283], [-8.096, 8.117, 15.178], [-6.178, 6.207, 15.537], [-0.697, 4.776, 15.731], [-6.82, 12.243, 15.958], [-5.328, 9.226, 16.534], [-3.86, 4.213, 16.621], [1.982, 3.262, 16.879], [-8.206, 8.287, 17.743], [-2.952, 7.282, 17.61], [-1.159, 2.476, 17.536], [-5.862, 6.398, 18.86], [-0.651, 5.342, 18.723], [-7.302, 11.508, 18.971], [-4.93, 9.552, 19.771], [-3.58, 4.457, 19.877], [1.197, 2.932, 20.008], [-2.958, 7.359, 20.958], [-1.699, 2.16, 20.746], [-7.872, 8.7, 20.781]]}}, {"contact_face": "(110)", "contact_strains_percent": [2.5, -3.4], "area_angstrom2": 59.2, "formula": "La19Si71Zn18", "electron_barrier_eV": 0.15, "hole_barrier_eV": 0.97, "interface_energy_J_per_m2": -0.57, "rough_electron_barriers_at_the_semiconductors_upper_and_lower_faces_from_the_field_in_its_middle_eV": [0.08, 0.21], "k_mesh": [6, 4, 1], "largest_force_eV_per_angstrom": 0.032, "relaxation_settled": true, "thickest_mixed_layer_angstrom": 3.1, "contact_atoms": 37, "contact_atoms_over_3.6_angstrom_from_the_semiconductors": 12, "structure_from_the_learned_potential": {"lattice_angstrom": [[3.846, 3.846, 0.0], [-7.693, 7.693, 0.0], [2.979, -3.803, 39.467]], "species": ["Zn", "Zn", "Zn", "La", "La", "La", "Zn", "Zn", "Si", "Si", "Si", "Zn", "La", "La", "La", "La", "Si", "Si", "Si", "Si", "Si", "Si", "Si", "Si", "Si", "Si", "Si", "Si", "Si", "Si", "Si", "Si", "Si", "Si", "Si", "Si", "Si", "Si", "Si", "Si", "Si", "Si", "Si", "Si", "Si", "Si", "Si", "Si", "Si", "Si", "Si", "Si", "Si", "Si", "Si", "Si", "Si", "Si", "Si", "Si", "Si", "Si", "Si", "Si", "Si", "Si", "Si", "Si", "Si", "Si", "Si", "Si", "Si", "Si", "Si", "Si", "Si", "Si", "Si", "Si", "La", "La", "La", "Si", "Si", "Zn", "La", "Zn", "Si", "Si", "La", "Zn", "La", "Zn", "Zn", "Zn", "Zn", "Zn", "Zn", "La", "La", "La", "Zn", "Zn", "Zn", "La", "La", "La"], "cartesian_positions_angstrom": [[-0.502, 4.576, -16.793], [2.124, 4.666, -16.788], [-3.715, 10.415, -16.309], [-3.298, 7.353, -15.792], [1.066, 1.767, -15.673], [-2.962, 3.306, -15.151], [-1.8, 9.751, -14.622], [2.507, 4.384, -14.339], [-0.015, 4.093, -14.219], [-1.488, 5.845, -13.922], [-4.121, 9.794, -13.798], [-3.728, 5.711, -13.083], [-5.843, 7.759, -11.886], [-1.93, 7.848, -11.686], [1.876, 3.774, -11.518], [-1.791, 3.816, -11.512], [-3.833, 5.881, -10.318], [0.007, 5.839, -10.224], [-3.859, 9.618, -10.191], [0.01, 1.811, -10.156], [-5.746, 5.79, -8.877], [-1.924, 5.812, -8.877], [1.912, 5.763, -8.802], [-5.755, 9.589, -8.8], [-1.932, 3.876, -7.5], [-1.914, 7.716, -7.494], [1.914, 3.837, -7.462], [-5.752, 7.674, -7.46], [0.003, -0.004, -6.121], [-0.013, 3.851, -6.125], [0.002, 7.694, -6.13], [-3.83, 7.694, -6.12], [0.0, 1.923, -4.76], [0.0, 5.77, -4.76], [-3.846, 5.77, -4.76], [-3.846, 9.616, -4.76], [-5.77, 5.77, -3.4], [1.923, 1.923, -3.4], [-1.923, 1.923, -3.4], [-1.923, 5.77, -3.4], [-5.77, 7.693, -2.04], [1.923, 3.846, -2.04], [-1.923, 3.846, -2.04], [-1.923, 7.693, -2.04], [0.0, 7.693, -0.68], [-3.846, 7.693, -0.68], [0.0, 0.0, -0.68], [0.0, 3.846, -0.68], [-3.846, 5.77, 0.68], [-3.846, 9.616, 0.68], [0.0, 1.923, 0.68], [0.0, 5.77, 0.68], [-1.923, 1.923, 2.04], [-1.923, 5.77, 2.04], [-1.923, 9.616, 2.04], [-5.77, 9.616, 2.04], [-1.923, 3.846, 3.4], [-1.923, 7.693, 3.4], [-5.77, 7.693, 3.4], [1.923, 3.846, 3.4], [0.0, 0.0, 4.76], [0.0, 3.846, 4.76], [-3.846, 3.846, 4.76], [-3.846, 7.693, 4.76], [-0.034, 1.911, 6.093], [0.023, 5.774, 6.149], [-3.836, 5.788, 6.102], [-3.86, 9.605, 6.146], [-5.848, 9.481, 7.455], [-1.924, 5.848, 7.466], [-5.736, 5.829, 7.47], [1.959, 5.738, 7.534], [1.852, 3.676, 8.774], [-1.873, 3.942, 8.802], [-1.905, 7.8, 8.836], [-5.836, 7.648, 8.987], [-3.984, 10.649, 10.173], [-3.77, 4.15, 10.207], [0.034, 4.051, 10.202], [-3.848, 8.244, 10.227], [-1.511, 1.757, 10.978], [-1.858, 6.082, 11.361], [-5.427, 6.149, 12.004], [-4.683, 10.615, 12.606], [-3.299, 3.569, 12.658], [-3.626, 8.296, 13.278], [0.121, 4.023, 13.501], [-6.084, 8.766, 13.905], [-0.832, 1.145, 13.862], [-2.921, 5.363, 14.169], [-1.134, 7.411, 15.367], [-4.617, 7.0, 15.274], [-3.957, 10.36, 15.645], [0.388, 2.076, 15.994], [-1.762, 3.916, 15.953], [1.607, 5.146, 16.013], [-2.239, 9.182, 17.884], [2.956, 4.517, 18.155], [0.787, 6.598, 17.937], [-5.305, 8.38, 18.215], [-0.07, 3.685, 18.522], [-3.062, 6.071, 17.885], [-3.9, 7.124, 20.84], [1.093, 2.194, 21.123], [-1.792, 5.037, 21.157], [-3.491, 10.62, 20.579], [1.616, 5.616, 21.176], [-0.821, 7.803, 20.253]]}, "structure_relaxed_in_r2scan": {"lattice_angstrom": [[3.846, 3.846, 0.0], [-7.693, 7.693, 0.0], [3.025, -3.845, 39.573]], "species": ["Zn", "Zn", "Zn", "La", "La", "La", "Zn", "Zn", "Si", "Si", "Si", "Zn", "La", "La", "La", "La", "Si", "Si", "Si", "Si", "Si", "Si", "Si", "Si", "Si", "Si", "Si", "Si", "Si", "Si", "Si", "Si", "Si", "Si", "Si", "Si", "Si", "Si", "Si", "Si", "Si", "Si", "Si", "Si", "Si", "Si", "Si", "Si", "Si", "Si", "Si", "Si", "Si", "Si", "Si", "Si", "Si", "Si", "Si", "Si", "Si", "Si", "Si", "Si", "Si", "Si", "Si", "Si", "Si", "Si", "Si", "Si", "Si", "Si", "Si", "Si", "Si", "Si", "Si", "Si", "La", "La", "La", "Si", "Si", "Zn", "La", "Zn", "Si", "Si", "La", "Zn", "La", "Zn", "Zn", "Zn", "Zn", "Zn", "Zn", "La", "La", "La", "Zn", "Zn", "Zn", "La", "La", "La"], "cartesian_positions_angstrom": [[-0.479, 4.571, -16.874], [2.124, 4.636, -16.802], [-3.729, 10.401, -16.358], [-3.213, 7.347, -15.873], [1.039, 1.756, -15.652], [-2.993, 3.342, -15.227], [-1.796, 9.795, -14.621], [2.466, 4.418, -14.324], [-0.029, 4.158, -14.319], [-1.485, 5.872, -13.854], [-4.129, 9.837, -13.873], [-3.76, 5.676, -13.125], [-5.84, 7.773, -11.84], [-1.933, 7.805, -11.62], [1.909, 3.77, -11.454], [-1.78, 3.744, -11.589], [-3.842, 5.865, -10.326], [0.004, 5.8, -10.224], [-3.844, 9.632, -10.17], [0.011, 1.836, -10.123], [-5.736, 5.785, -8.867], [-1.932, 5.786, -8.89], [1.893, 5.764, -8.798], [-5.748, 9.594, -8.784], [-1.933, 3.867, -7.492], [-1.914, 7.698, -7.502], [1.914, 3.839, -7.45], [-5.749, 7.67, -7.457], [0.006, -0.004, -6.119], [-0.014, 3.852, -6.119], [-0.003, 7.692, -6.129], [-3.825, 7.693, -6.12], [0.0, 1.923, -4.76], [0.0, 5.77, -4.76], [-3.846, 5.77, -4.76], [-3.846, 9.616, -4.76], [-5.77, 5.77, -3.4], [1.923, 1.923, -3.4], [-1.923, 1.923, -3.4], [-1.923, 5.77, -3.4], [-5.77, 7.693, -2.04], [1.923, 3.846, -2.04], [-1.923, 3.846, -2.04], [-1.923, 7.693, -2.04], [0.0, 7.693, -0.68], [-3.846, 7.693, -0.68], [0.0, 0.0, -0.68], [0.0, 3.846, -0.68], [-3.846, 5.77, 0.68], [-3.846, 9.616, 0.68], [0.0, 1.923, 0.68], [0.0, 5.77, 0.68], [-1.923, 1.923, 2.04], [-1.923, 5.77, 2.04], [-1.923, 9.616, 2.04], [-5.77, 9.616, 2.04], [-1.923, 3.846, 3.4], [-1.923, 7.693, 3.4], [-5.77, 7.693, 3.4], [1.923, 3.846, 3.4], [0.0, 0.0, 4.76], [0.0, 3.846, 4.76], [-3.846, 3.846, 4.76], [-3.846, 7.693, 4.76], [-0.028, 1.919, 6.094], [0.018, 5.775, 6.145], [-3.838, 5.786, 6.107], [-3.858, 9.608, 6.135], [-5.834, 9.504, 7.453], [-1.926, 5.84, 7.475], [-5.747, 5.84, 7.467], [1.957, 5.744, 7.519], [1.875, 3.701, 8.773], [-1.884, 3.924, 8.803], [-1.924, 7.814, 8.832], [-5.856, 7.665, 8.96], [-3.994, 10.66, 10.21], [-3.797, 4.208, 10.194], [0.032, 4.016, 10.178], [-3.867, 8.242, 10.217], [-1.527, 1.764, 11.026], [-1.845, 6.08, 11.337], [-5.456, 6.176, 12.0], [-4.731, 10.592, 12.673], [-3.381, 3.6, 12.611], [-3.604, 8.287, 13.306], [0.124, 4.005, 13.441], [-6.127, 8.78, 13.9], [-0.938, 1.201, 13.949], [-2.886, 5.322, 14.155], [-1.106, 7.396, 15.328], [-4.6, 6.949, 15.254], [-3.9, 10.346, 15.599], [0.363, 2.089, 16.006], [-1.754, 3.766, 15.924], [1.501, 4.904, 16.096], [-2.248, 9.151, 17.909], [2.97, 4.449, 18.181], [0.775, 6.565, 17.91], [-5.32, 8.384, 18.21], [-0.09, 3.628, 18.597], [-3.096, 5.998, 17.919], [-3.851, 7.119, 20.873], [1.156, 2.159, 21.201], [-1.75, 5.003, 21.242], [-3.411, 10.562, 20.62], [1.678, 5.552, 21.197], [-0.789, 7.806, 20.321]]}}, {"contact_face": "(100)", "contact_strains_percent": [2.5, 2.5], "area_angstrom2": 59.2, "formula": "La20Si67Zn17", "electron_barrier_eV": 0.13, "hole_barrier_eV": 0.99, "interface_energy_J_per_m2": -0.38, "rough_electron_barriers_at_the_semiconductors_upper_and_lower_faces_from_the_field_in_its_middle_eV": [0.23, 0.03], "k_mesh": [4, 4, 1], "largest_force_eV_per_angstrom": 0.077, "relaxation_settled": true, "thickest_mixed_layer_angstrom": 1.8, "contact_atoms": 37, "contact_atoms_over_3.6_angstrom_from_the_semiconductors": 16, "structure_from_the_learned_potential": {"lattice_angstrom": [[7.693, 0.0, 0.0], [0.0, 7.693, 0.0], [3.827, 1.961, 38.458]], "species": ["Zn", "Zn", "Zn", "Zn", "Zn", "Si", "La", "La", "La", "La", "Si", "Si", "Si", "Si", "Si", "Si", "Si", "Si", "Si", "Si", "Si", "Si", "Si", "Si", "Si", "Si", "Si", "Si", "Si", "Si", "Si", "Si", "Si", "Si", "Si", "Si", "Si", "Si", "Si", "Si", "Si", "Si", "Si", "Si", "Si", "Si", "Si", "Si", "Si", "Si", "Si", "Si", "Si", "Si", "Si", "Si", "Si", "Si", "Si", "Si", "Si", "Si", "Si", "Si", "Si", "Si", "Si", "Si", "Si", "Si", "Si", "Si", "Si", "Si", "La", "La", "La", "La", "Si", "Si", "Zn", "Zn", "Zn", "Zn", "La", "La", "La", "La", "Zn", "Zn", "Zn", "Zn", "La", "La", "La", "La", "Zn", "Zn", "Zn", "Zn", "La", "La", "La", "La"], "cartesian_positions_angstrom": [[7.704, 3.784, -14.42], [3.847, 3.717, -14.4], [3.882, 6.815, -13.747], [7.672, 6.795, -13.79], [7.688, 1.766, -12.807], [3.854, 1.797, -12.699], [5.766, 4.142, -11.961], [1.93, 4.134, -11.95], [5.772, 7.673, -11.202], [1.927, 7.672, -11.218], [7.698, 2.233, -10.326], [3.852, 2.24, -10.327], [3.848, 5.618, -10.104], [7.695, 5.581, -10.089], [5.789, 2.054, -8.929], [1.916, 2.054, -8.932], [5.77, 5.688, -8.753], [1.929, 5.688, -8.755], [1.929, 0.049, -7.57], [5.774, 0.049, -7.567], [5.764, 3.819, -7.391], [1.928, 3.818, -7.394], [3.845, 3.835, -6.072], [3.849, 0.017, -6.174], [0.001, 3.832, -6.079], [0.006, 0.018, -6.175], [3.846, 5.77, -4.76], [3.846, 1.923, -4.76], [0.0, 5.77, -4.76], [0.0, 1.923, -4.76], [5.77, 1.923, -3.4], [5.77, 5.77, -3.4], [1.923, 1.923, -3.4], [1.923, 5.77, -3.4], [5.77, 3.846, -2.04], [5.77, 7.693, -2.04], [1.923, 3.846, -2.04], [1.923, 7.693, -2.04], [0.0, 0.0, -0.68], [0.0, 3.846, -0.68], [3.846, 0.0, -0.68], [3.846, 3.846, -0.68], [0.0, 1.923, 0.68], [0.0, 5.77, 0.68], [3.846, 1.923, 0.68], [3.846, 5.77, 0.68], [1.923, 5.77, 2.04], [1.923, 1.923, 2.04], [5.77, 5.77, 2.04], [5.77, 1.923, 2.04], [1.923, 7.693, 3.4], [1.923, 3.846, 3.4], [5.77, 7.693, 3.4], [5.77, 3.846, 3.4], [3.846, 3.846, 4.76], [3.846, 0.0, 4.76], [0.0, 3.846, 4.76], [0.0, 0.0, 4.76], [3.845, 5.784, 6.13], [3.846, 1.907, 6.136], [7.69, 5.781, 6.11], [7.69, 1.91, 6.117], [5.783, 1.888, 7.482], [5.783, 5.798, 7.471], [1.906, 1.888, 7.482], [1.904, 5.797, 7.469], [1.882, 3.848, 8.761], [5.765, 7.682, 8.906], [5.814, 3.848, 8.761], [1.927, 7.681, 8.905], [7.694, 3.849, 10.183], [3.846, -0.022, 10.266], [3.847, 3.858, 10.02], [7.691, 7.678, 10.338], [2.001, 2.002, 11.613], [5.69, 2.004, 11.615], [5.7, 5.667, 11.656], [1.992, 5.67, 11.658], [7.689, 7.695, 12.771], [3.841, 3.841, 13.377], [3.837, 1.643, 14.367], [7.69, 5.48, 14.132], [0.006, 2.266, 14.039], [3.853, 6.031, 14.42], [1.961, 3.811, 15.776], [1.641, 7.724, 15.592], [5.73, 3.822, 15.769], [6.049, 7.751, 15.59], [3.854, 6.097, 17.209], [3.847, 1.576, 17.326], [7.684, 5.72, 17.482], [7.698, 1.913, 17.754], [2.03, 3.892, 19.201], [1.938, 7.601, 19.335], [5.619, 3.818, 19.189], [5.77, 7.549, 19.346], [3.866, 5.324, 21.372], [3.832, 1.968, 21.04], [7.654, 5.202, 21.256], [7.694, 2.101, 20.838], [1.903, 3.348, 23.226], [1.839, 7.521, 22.531], [5.772, 3.358, 23.229], [5.807, 7.57, 22.56]]}, "structure_relaxed_in_r2scan": {"lattice_angstrom": [[7.693, 0.0, 0.0], [0.0, 7.693, 0.0], [3.842, 2.077, 38.674]], "species": ["Zn", "Zn", "Zn", "Zn", "Zn", "Si", "La", "La", "La", "La", "Si", "Si", "Si", "Si", "Si", "Si", "Si", "Si", "Si", "Si", "Si", "Si", "Si", "Si", "Si", "Si", "Si", "Si", "Si", "Si", "Si", "Si", "Si", "Si", "Si", "Si", "Si", "Si", "Si", "Si", "Si", "Si", "Si", "Si", "Si", "Si", "Si", "Si", "Si", "Si", "Si", "Si", "Si", "Si", "Si", "Si", "Si", "Si", "Si", "Si", "Si", "Si", "Si", "Si", "Si", "Si", "Si", "Si", "Si", "Si", "Si", "Si", "Si", "Si", "La", "La", "La", "La", "Si", "Si", "Zn", "Zn", "Zn", "Zn", "La", "La", "La", "La", "Zn", "Zn", "Zn", "Zn", "La", "La", "La", "La", "Zn", "Zn", "Zn", "Zn", "La", "La", "La", "La"], "cartesian_positions_angstrom": [[7.715, 3.748, -14.445], [3.836, 3.717, -14.416], [3.943, 6.542, -13.809], [7.618, 6.658, -13.834], [7.682, 1.77, -12.828], [3.849, 1.849, -12.72], [5.787, 4.142, -11.961], [1.906, 4.127, -11.94], [5.755, 7.665, -11.255], [1.939, 7.646, -11.296], [7.695, 2.175, -10.336], [3.846, 2.191, -10.356], [3.846, 5.607, -10.104], [7.693, 5.639, -10.094], [5.78, 2.046, -8.94], [1.916, 2.041, -8.946], [5.766, 5.721, -8.756], [1.927, 5.724, -8.758], [1.932, 0.065, -7.554], [5.761, 0.065, -7.554], [5.765, 3.83, -7.422], [1.929, 3.829, -7.426], [3.845, 3.833, -6.086], [3.846, 0.021, -6.162], [0.002, 3.83, -6.092], [0.0, 0.025, -6.173], [3.846, 5.77, -4.76], [3.846, 1.923, -4.76], [0.0, 5.77, -4.76], [0.0, 1.923, -4.76], [5.77, 1.923, -3.4], [5.77, 5.77, -3.4], [1.923, 1.923, -3.4], [1.923, 5.77, -3.4], [5.77, 3.846, -2.04], [5.77, 7.693, -2.04], [1.923, 3.846, -2.04], [1.923, 7.693, -2.04], [0.0, 0.0, -0.68], [0.0, 3.846, -0.68], [3.846, 0.0, -0.68], [3.846, 3.846, -0.68], [0.0, 1.923, 0.68], [0.0, 5.77, 0.68], [3.846, 1.923, 0.68], [3.846, 5.77, 0.68], [1.923, 5.77, 2.04], [1.923, 1.923, 2.04], [5.77, 5.77, 2.04], [5.77, 1.923, 2.04], [1.923, 7.693, 3.4], [1.923, 3.846, 3.4], [5.77, 7.693, 3.4], [5.77, 3.846, 3.4], [3.846, 3.846, 4.76], [3.846, 0.0, 4.76], [0.0, 3.846, 4.76], [0.0, 0.0, 4.76], [3.846, 5.782, 6.131], [3.846, 1.91, 6.139], [7.693, 5.783, 6.1], [7.692, 1.91, 6.108], [5.794, 1.89, 7.483], [5.794, 5.8, 7.469], [1.899, 1.891, 7.482], [1.899, 5.8, 7.469], [1.868, 3.852, 8.768], [5.778, 7.682, 8.903], [5.824, 3.852, 8.768], [1.915, 7.684, 8.902], [7.693, 3.868, 10.219], [3.846, -0.012, 10.227], [3.846, 3.881, 10.012], [7.694, 7.681, 10.377], [2.034, 2.008, 11.612], [5.659, 2.009, 11.607], [5.662, 5.673, 11.668], [2.029, 5.675, 11.67], [7.687, 7.701, 12.745], [3.843, 3.826, 13.437], [3.822, 1.579, 14.372], [7.698, 5.384, 14.133], [0.008, 2.329, 14.066], [3.828, 6.052, 14.445], [2.017, 3.805, 15.812], [1.578, 7.708, 15.606], [5.694, 3.82, 15.8], [6.066, 7.728, 15.6], [3.836, 6.158, 17.25], [3.85, 1.47, 17.335], [7.682, 5.65, 17.569], [7.692, 1.966, 17.812], [2.054, 3.892, 19.394], [1.909, 7.636, 19.467], [5.576, 3.779, 19.322], [5.776, 7.521, 19.492], [3.951, 5.268, 21.582], [3.814, 2.005, 21.311], [7.582, 5.176, 21.414], [7.689, 2.151, 21.04], [1.887, 3.405, 23.484], [1.878, 7.489, 22.588], [5.793, 3.401, 23.502], [5.818, 7.59, 22.667]]}}], "notes_on_the_results": {"notes": ["at electron barriers under 0.11 eV the Fermi level is inside r²SCAN's own conduction band, whose electrons may hold the barrier up", "in all of its cells the two crystals have mixed, so the interface isn't abrupt: the barrier there is that of the mixed layer found, and not of the contact's own crystal and face, and the interface energy includes the heat of that reaction, as far as this thin cell and short search let it go", "the search could add or remove atoms at the chemical potentials given, as if from a reservoir, and the interface energy includes what that gained; had the two crystals been their only source, with pure elements left over, the same cells would give −0.40 J/m², or less if those elements reacted in turn"]}, "run_times": ["structure search with the learned potential PET-MAD, 4 runs (104 to 133 atoms): 350 to 579 s each on 16 vCPUs (AMD EPYC, Intel Xeon).", "r²SCAN relaxation in our DFT code, 3 runs (104 to 125 atoms): 119 to 334 s each on 16 vCPUs (AMD EPYC, Intel Xeon).", "r²SCAN single point in our DFT code (125 atoms): 172 s on 16 vCPUs (AMD EPYC).", "r²SCAN single point in our DFT code, 2 runs (104 to 108 atoms): 73 to 114 s each on 16 vCPUs (AMD EPYC)."]}